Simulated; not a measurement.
{"formula": "BaAg4Te3", "space_group": "P4/mmm", "property": "surface energy and band edges", "of": {"face": "(1 0 0)", "termination": "half a plane of Ag2Te2, with BaAg2Te at 2.20 Å beneath it as cut"}, "method": {"name": "r²SCAN+rVV10 on a slab, with HSE06 for the band edges that are marked so", "program": "dft", "known_error": "In our tests on ten faces, ionisation energies were on average 0.4 eV off in HSE06 and 0.8 in r²SCAN, and up to 1.1 and 1.7 too low (MgO), and seven faces' affinities 0.3 and 0.4 eV off on average, and up to 0.9 and 1.2; the surface energy is untested."}, "notes": ["The band edges are the crystal's own, and leave out the face's states in the gap.", "The cut leaves half of one plane on each side, and a face that ends in a whole plane can have very different values.", "The cut breaks 8.1 Ag–Te (2.88 to 2.89 Å) and 8.1 Ba–Te (3.63 Å) bonds per nm², besides 8.1 Ag–Ag (3.11 Å) contacts, for the two new faces together.", "The slab is bare and stoichiometric. A learned potential (PET-OMat) chose its cut and starting positions, from which r²SCAN+rVV10 relaxed it, with its middle held. A reconstruction may have been missed.", "The remaining notes are on the crystal's structure and ground state.", "r²SCAN+rVV10 puts Cu's and Ag's filled d levels too high, so such a compound's gap is typically 0.6 to 1.1 eV too narrow, and can close.", "With spin–orbit coupling a gap in r²SCAN+rVV10 is usually too narrow, so it needn't be nearer the real one than the gap without."], "caution": "Some of these results are doubtful; see the notes after them.", "values": {"surface_energy_J_per_m2": 0.42, "ionisation_energy_eV": 5.03, "electron_affinity_eV": 4.55, "ionisation_energy_hse06_eV": 5.29, "electron_affinity_hse06_eV": 4.45, "gap_at_face_eV": 0.15, "filled_surface_states_above_valence_top_eV": 0.32, "tensile_surface_stress_averaged_over_directions_N_per_m": -0.4, "outer_atoms_move_out_from_slab_middle_A": {"Ag": -0.51, "Te": -0.01}}, "structure": {"cell": {"a": 4.399, "c": 11.216}, "sites": [["Ag", "4i", 0, 0.5, 0.3331], ["Ba", "1a", 0, 0, 0], ["Te", "1b", 0, 0, 0.5], ["Te", "2h", 0.5, 0.5, 0.1671]], "relaxed_in": "r²SCAN+rVV10", "starting_structure": "a calculated one from the Alexandria database", "slab": {"atoms": 40, "thickness_A": 22.0, "surface_cell": {"a": 4.4, "b": 11.22, "gamma": 90.0}}}, "ground_state": {"method": "r²SCAN+rVV10", "program": "dft", "energy_above_hull_meV_per_atom": 47, "magnetic_order": "none"}, "notes_on_the_results": {"notes": ["Relaxing forms new Ag–Ag bonds of 2.84 Å in place of severed ones.", "It moves Ag atoms by up to 2.2 Å, so the values are of a face that has rearranged, and may no longer end as it was cut.", "HSE06 was run on a mesh that is coarse for a slab with no gap, so its band edges are less sure.", "The values leave out spin–orbit coupling, which takes the crystal's gap from 0.47 to 0.30 eV, and can move both band edges."]}, "run_times": {"this_property": ["The learned potential PET-OMat, first guess at the structure, which DFT may not use (8 atoms): 7 s on 4 vCPUs (AMD EPYC).", "The learned potential PET-OMat, screening and relaxations of candidate slabs, 3 runs (at most 128 atoms): from 25 s (1 face) to 11 min (12 faces) on 16 vCPUs (AMD EPYC), summing to 13 min.", "r²SCAN+rVV10 relaxation in a fixed cell, 7 runs (cell with vacuum): from 9 s (16 atoms, 16 k-points, 5 steps) to 2.0 min (40 atoms, 36 k-points, 6 steps) on 16 vCPUs, summing to 5.9 min.", "r²SCAN+rVV10 single point, 8 runs: from 10 s (8 atoms, 975 k-points) to 46 s (24 atoms, 8 k-points, cell with vacuum) on 16 vCPUs, summing to 3.9 min.", "r²SCAN+rVV10 single point, 4 runs: from 15 s (16 atoms, 9 k-points, cell with vacuum) to 29 s (16 atoms, 25 k-points, cell with vacuum) on 4 vCPUs (Intel Xeon), summing to 89 s.", "r²SCAN+rVV10 single point with band energies, 3 runs (cell with vacuum): from 20 s (32 atoms, 25 k-points, bands at 10 k-points) to 71 s (40 atoms, 14 k-points, bands at 21 k-points) on 16 vCPUs (AMD EPYC), summing to 2.6 min.", "r²SCAN+rVV10 single point with band energies, 2 runs (8 atoms, bands at 1 k-point): 13 s (72 k-points) and 14 s (147 k-points) on 4 vCPUs (Intel Xeon).", "HSE06 single point with band energies (8 atoms, 72 k-points, bands at 2 k-points): 13 s on 16 vCPUs (AMD EPYC).", "HSE06 single point (8 atoms, 72 k-points): 39 s on 16 vCPUs (AMD EPYC).", "HSE06 single point, 3 runs (cell with vacuum): from 19 s (16 atoms, 9 k-points) to 2.1 min (24 atoms, 8 k-points) on 16 vCPUs, summing to 3.5 min.", "Together these used 8.0 vCPU-hours.", "These runs were for 3 cuts of its faces together."]}}